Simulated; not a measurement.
{"formula": "YFe4Al8", "space_group": "I4/mmm", "property": "phonon spectrum", "method": {"name": "harmonic phonons by finite displacements in r²SCAN", "program": "The DFT code for the forces and phonopy 4.13 for the interpolation, with our own scripts for the force constants and sums", "known_error": "In our tests on crystals that r²SCAN makes magnetic metals, the highest optical frequency at Γ, without any longitudinal shift, was typically 4% from the measured one and at worst 19% (12 crystals), but it gave a stable ferromagnet (hcp Co) a large imaginary mode in two programs."}, "notes": ["The force constants are from frozen waves at 8 distinct wavevectors, on a superlattice that is at least 17 Å across.", "The electrons are smeared by 0.15 eV, which weakens any anomaly that comes from the Fermi surface.", "The sums over the modes are given whether or not the crystal survives to each temperature, and leave out anharmonicity, thermal expansion, the electrons' part and the spins' part.", "The k-points can move a metal's low modes far: in our tests a denser mesh raised one by half in one metal, and made a large imaginary one real in another.", "An instability that the Fermi surface causes between the calculated wavevectors could be missed, as could a weak one to a uniform strain.", "The Debye temperature is that of a Debye spectrum with the same mean frequency, and can lie far from the usual one, which rests on the sound waves.", "The dispersion's lines are in the reciprocal axes of the conventional cell, and run from Γ up to the wave that doubles the primitive cell. A point with * is interpolated, which is least sure for the lowest branches, and can make a real mode imaginary.", "Wavevectors q are in the reciprocal axes of the conventional cell. After ≡ comes the shortest equivalent one.", "The remaining notes are on the crystal's structure and ground state.", "r²SCAN can give a metal moments that are too large, or that the real one lacks, and can choose the wrong order."], "values": {"has_imaginary_modes": false, "highest_frequency_cm-1": 409, "optical_frequencies_at_gamma_cm-1": [149, 149, 159, 161, 179, 179, 187, 202, 205, 207, 213, 213, 215, 235, 243, 243, 251, 251, 255, 264, 265, 269, 282, 282, 313, 317, 320, 329, 329, 344, 344, 353, 354, 355, 387, 387], "frequencies_at_zone_boundary_cm-1": {"q = (1/2, 1/2, 0)": [87, 113, 120, 130, 135, 157, 160, 160, 174, 181, 184, 198, 204, 206, 215, 227, 236, 239, 240, 243, 244, 250, 257, 270, 270, 277, 285, 311, 325, 325, 329, 338, 346, 347, 349, 349, 367, 378, 385], "q = (0, 0, 1) ≡ (1, 0, 0)": [113, 113, 120, 120, 120, 133, 140, 181, 194, 200, 200, 204, 213, 213, 213, 219, 219, 226, 246, 253, 258, 258, 267, 273, 273, 273, 299, 300, 305, 305, 323, 349, 349, 351, 351, 351, 351, 361, 409], "q = (1/2, 0, 1/2)": [126, 126, 134, 135, 158, 159, 168, 178, 191, 195, 201, 206, 207, 222, 227, 227, 231, 238, 249, 254, 261, 264, 265, 273, 275, 277, 281, 292, 301, 318, 321, 322, 326, 337, 338, 344, 372, 373, 387]}, "dispersion_cm-1": {"(ζ, 0, 0)": {"ζ = 0": [0, 0, 0, 149, 149, 159, 161, 179, 179, 187, 202, 205, 207, 213, 213, 215, 235, 243, 243, 251, 251, 255, 264, 265, 269, 282, 282, 313, 317, 320, 329, 329, 344, 344, 353, 354, 355, 387, 387], "ζ = 1/2*": [69, 74, 128, 131, 143, 145, 152, 170, 182, 187, 192, 196, 209, 209, 212, 226, 233, 236, 242, 245, 251, 258, 259, 268, 273, 278, 282, 312, 315, 322, 327, 333, 346, 346, 350, 352, 367, 370, 397], "ζ = 1": [113, 113, 120, 120, 120, 133, 140, 181, 194, 200, 200, 204, 213, 213, 213, 219, 219, 226, 246, 253, 258, 258, 267, 273, 273, 273, 299, 300, 305, 305, 323, 349, 349, 351, 351, 351, 351, 361, 409]}, "(ζ, ζ, 0)": {"ζ = 0": [0, 0, 0, 149, 149, 159, 161, 179, 179, 187, 202, 205, 207, 213, 213, 215, 235, 243, 243, 251, 251, 255, 264, 265, 269, 282, 282, 313, 317, 320, 329, 329, 344, 344, 353, 354, 355, 387, 387], "ζ = 1/4*": [51, 68, 91, 139, 144, 147, 160, 179, 185, 186, 188, 199, 209, 212, 215, 216, 229, 236, 246, 247, 250, 259, 262, 270, 273, 275, 277, 317, 321, 322, 323, 333, 345, 345, 351, 352, 364, 383, 386], "ζ = 1/2": [87, 113, 120, 130, 135, 157, 160, 160, 174, 181, 184, 198, 204, 206, 215, 227, 236, 239, 240, 243, 244, 250, 257, 270, 270, 277, 285, 311, 325, 325, 329, 338, 346, 347, 349, 349, 367, 378, 385]}, "(0, 0, ζ)": {"ζ = 0": [0, 0, 0, 149, 149, 159, 161, 179, 179, 187, 202, 205, 207, 213, 213, 215, 235, 243, 243, 251, 251, 255, 264, 265, 269, 282, 282, 313, 317, 320, 329, 329, 344, 344, 353, 354, 355, 387, 387], "ζ = 1/2*": [121, 121, 135, 146, 146, 157, 168, 173, 182, 202, 202, 218, 223, 228, 228, 229, 229, 238, 248, 262, 262, 264, 266, 267, 267, 280, 284, 299, 308, 316, 316, 329, 331, 331, 340, 341, 370, 370, 382], "ζ = 1": [113, 113, 120, 120, 120, 133, 140, 181, 194, 200, 200, 204, 213, 213, 213, 219, 219, 226, 246, 253, 258, 258, 267, 273, 273, 273, 299, 300, 305, 305, 323, 349, 349, 351, 351, 351, 351, 361, 409]}}, "density_of_states": {"bin_width_cm-1": 25, "percent_of_modes": [0, 0, 1, 1, 3, 8, 6, 10, 11, 11, 12, 6, 9, 12, 5, 3, 0]}, "mean_frequency_cm-1": 248, "mean_frequency_by_element_cm-1": {"Y": 153, "Fe": 217, "Al": 276}, "debye_temperature_of_the_mean_frequency_K": 476, "widest_gap_cm-1": 0, "zero_point_energy_meV_per_atom": 46.2, "vibrational_free_energy_meV_per_atom": {"50 K": 46, "100 K": 45, "200 K": 34, "298 K": 15, "600 K": -87, "1000 K": -279}, "vibrational_entropy_J_per_K_mol_atoms": {"50 K": 0.8, "100 K": 4.8, "200 K": 15.2, "298 K": 23.4, "600 K": 39.7, "1000 K": 52.2}, "isochoric_heat_capacity_J_per_K_mol_atoms": {"50 K": 2.4, "100 K": 10.2, "200 K": 19.1, "298 K": 22.0, "600 K": 24.2, "1000 K": 24.7}, "isochoric_specific_heat_at_298_K_J_per_g_K": 0.541, "mean_on_site_force_constant_N_per_m": {"Y": 139, "Fe": 166, "Al": 129}, "rms_displacement_along_one_axis_at_298_K_Å": {"Y": 0.069, "Fe": 0.064, "Al": 0.075}, "rms_displacement_along_one_axis_at_0_K_Å": {"Y": 0.037, "Fe": 0.039, "Al": 0.05}, "rms_displacement_by_axis_at_298_K_Å": {"Y": {"c": 0.069, "perpendicular to c": 0.069}, "Fe": {"c": 0.062, "perpendicular to c": 0.065}, "Al": {"c": 0.078, "perpendicular to c": 0.073}}}, "structure": {"cell": {"a": 8.718, "c": 4.997}, "sites": [["Y", "2a", 0, 0, 0], ["Fe", "8f", 0.25, 0.25, 0.25], ["Al", "8i", 0.3416, 0, 0], ["Al", "8j", 0.2776, 0.5, 0]], "relaxed_in": "r²SCAN", "starting_structure": "a calculated one from the Materials Project"}, "ground_state": {"method": "r²SCAN", "program": "dft", "energy_above_hull_meV_per_atom": 0, "magnetic_order": "ferromagnetic"}, "notes_on_the_results": {"notes": ["The zone's boundary is listed only where a wave doubles the cell. The softest mode there has 38% of its kinetic energy on Fe, 38% on Al and 24% on Y, and moves the atoms mostly along c. Fe moves furthest.", "The spectrum has no gap wider than 6 cm⁻¹.", "The forces are those of its calculated ferromagnetic order at 0 K."]}, "run_times": {"this_property": ["r²SCAN single point, 63 runs (spin-polarised): from 17 s (13 atoms, 648 k-points) to 25 min (78 atoms, 108 k-points) on 16 vCPUs, summing to 7.5 h.", "phonopy, phonon spectrum and thermal properties from given force constants (13 atoms): 2 s on 4 vCPUs (AMD EPYC).", "phonopy, phonon density of states from given force constants (13 atoms): 2 s on 4 vCPUs (AMD EPYC).", "phonopy, phonon dispersion from given force constants (13 atoms): 2 s on 4 vCPUs (AMD EPYC).", "Together these used 120 vCPU-hours."]}}